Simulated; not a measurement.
{"formula": "PaPu4O10", "space_group": "I4/m", "property": "Bader charges", "method": {"name": "r²SCAN+U (U = 1 eV on Pu), with Bader's analysis of the density", "program": "our DFT code", "known_error": "In our tests on over 100 crystals, our DFT code's and VASP's mean charges of an element differed by 0.01 e in the median, and by about 0.3 e at most, in perchlorates, where our DFT code's match a calculation with all the electrons."}, "notes": ["A Bader charge is not an oxidation state: in a salt it's usually smaller, and in an alloy it also counts how the atoms share the space.", "Our own script averages the atoms' charges, and gives any maximum of the density on a bond between two like atoms of a non-metal or metalloid to those atoms.", "Electrons between the atoms, as in an electride, count as an atom's unless the density has a maximum there.", "The values leave out spin–orbit coupling.", "The remaining notes are on the crystal's structure and ground state.", "Few compounds of Pa have been made, so a missing competing phase is likelier than usual.", "r²SCAN+U can choose the wrong magnetic order, or give one to a crystal that really has none."], "caution": "The crystal's structure or ground state is in some doubt; see the notes after the results.", "structure": {"cell": {"a": 8.591, "c": 5.413}, "sites": [["Pa", "2a", 0, 0, 0], ["Pu", "8h", 0.1992, 0.4007, 0], ["O", "4d", 0, 0.5, 0.25], ["O", "16i", 0.099, 0.1946, 0.2453]], "relaxed_in": "r²SCAN+U (U = 1 eV on Pu)", "starting_structure": "a calculated one from the Alexandria database"}, "values": {"mean_charges_e": {"Pa": 2.97, "Pu": 2.44, "O": -1.27}, "mean_basin_volumes_Å3": {"Pa": 15.0, "Pu": 15.6, "O": 12.2}}, "ground_state": {"method": "r²SCAN+U", "program": "our DFT code", "energy_above_hull_meV_per_atom": 1, "magnetic_order": "ferromagnetic", "kind_of_order_is_decided_in_this_method": false}, "notes_on_the_results": {"notes": ["The remaining notes are on the crystal's structure and ground state.", "The ground state's moments on plutonium are the spins alone, without the orbital moments that spin–orbit coupling brings. The real moments on plutonium, and their order, may be quite different, or they may vanish.", "The magnetic order is undecided, since the lowest states are too close to rank with confidence.", "An order of the f orbitals strains the crystal by up to 0.3% and shifts atoms by up to 0.02 Å, which is averaged out in the structure that is given.", "The ground state's Fermi level lies about 0.2 eV above a gap of about 0.9 eV, with 1 electron between them for every 15 atoms. r²SCAN puts the filled 5f levels of protactinium too high and the empty ones too low, which can close a gap, and then makes its magnetic order unreliable. Such salts are usually insulators, so the real crystal may well have a gap."]}, "run_times": {"this_property": ["Our DFT code, r²SCAN+U single point with Bader charges (15 atoms, 640 k-points, spin-polarised): 4.6 min on 16 vCPUs (AMD EPYC)."]}}